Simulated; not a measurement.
{"property": "formation energy and charge levels of a defect in a 2D semiconductor or insulator", "host": "monolayer PdS₂ (pentagonal)", "formula": "PdS2", "defect": "an adatom of Sb", "symbol": "Sb_ad", "series": ["Adatoms on monolayer PdS₂, with what is put in changing", "Monolayers with Sb as an adatom, with the host changing"], "method": "Plane-wave PAW DFT in our DFT code, on a free-standing monolayer that repeats only in its plane, with no symmetry and no vibrations. r²SCAN+rVV10 made 118 rough relaxations in a cell of 48 sites at one k-point, from different sites, remade bonds, random moves and net spins, and from the lowest neutral shapes among 120 relaxations in a learned potential. The search had no starts from the learned potential PET-MAD. In 3,051 other cases its starts gave a neutral form over 0.1 eV (4% of a typical gap) below the other first starts' in 1.0%, and such a form of another defect in 2.4%. That test covered only neutral states. r²SCAN+rVV10 relaxed the lowest few at each charge in the main cell of 72 sites at Γ, and HSE06, which has no dispersion here, relaxed the lowest few of those, and each charge's shape at the next. r²SCAN+rVV10 also tried HSE06's lowest. rev-vdW-DF2 relaxed only r²SCAN+rVV10's lowest, or failing that HSE06's. Each of these three functionals has its own lattice, which is held. Forces were brought under 0.025 eV/Å. The charges from −2 to +2 were tried. The screened hybrid is a single point on HSE06's structure. It is r²SCAN with a share of exact exchange that follows the sheet's calculated screening, from 7% at short range to 100% at long range. Spin–orbit coupling is only in the values that name it, which are single points with any moment along the normal. Each listed charge's lowest state in the main cell was tested by our DFT code's search for lower electronic states. A charged cell is corrected to a lone defect by our own form of the dielectric-slab correction (after Komsa and others, Phys. Rev. X 4, 031044), with r²SCAN+rVV10's static polarisabilities and the far atoms' potentials.", "lab_check_and_known_error": "This kind missed its lab check for levels, sites and ionisation energies, and passed it for the type of doping. The levels were measured by tunnelling in Mo and W dichalcogenides on substrates, while these sheets are free, and are themselves uncertain by 0.1 to 0.35 eV. With spin–orbit shifts added, HSE06's one-electron levels missed 21 measured depths by 0.30 eV on average (14% of the gap, against a mark of 10%), mostly by being shallower, and ordered 87% of clearly different pairs rightly. Its charge transition levels missed 12 by 0.29 eV (15%), the screened hybrid's by 0.27 (14%), and both ordered only 55% rightly. HSE06 had the measured type of doping in 24 of 26 cases, and the site, shape or spin in 10 of 14, some of them measured on thicker crystals, and two hosts' ionisation energies missed by 3% on average. Before doubtful measurements were set aside those were 25 of 29, 10 of 15 and, for three hosts, 6%. No formation energy was checked against a measurement. In r²SCAN+rVV10, and mostly in Mo and W dichalcogenides, a cell about twice as large moved formation energies and levels by 0.02 eV on average (under 1% of the mean energy or gap), though a shallow carrier's can move by 0.2. In that functional VASP repeated 49 formation energies to 0.02 eV on average (0.7% of their mean size), and 99 levels to under 0.01 eV (0.3% of the gap). In 59 cases from across this kind, a search with three times the starts found an HSE06 state that was over 0.1 eV lower (4% of a typical gap) at 10 of 195 charges, by up to 0.85 eV, though at none in a Mo or W dichalcogenide.", "definitions": "A defect counts as named while its guests stay near their sites and no other atom leaves its own by most of a bond. Other defects of the same atoms, such as swaps, weren't searched in full. Charge transition levels are thermodynamic, between the lowest shapes and spins found at each charge, and include the weakly screened energy of charging a sheet in vacuum. Of the band gaps, only the screened hybrid's and G₀W₀'s have that energy too, so a level just beyond another method's edge (a negative depth) can be inside a free sheet's gap. The screened hybrid's depths can be a few tenths of an eV too large, as its gap is mostly wider than G₀W₀'s and lacks spin–orbit coupling. A substrate or a dielectric would narrow the gap, and make donors and acceptors shallower. A carrier spreads over the cell if its mean weight on the outer half of the atoms is over 60% of that on all. A charge that is only such a carrier isn't counted, and a method that doesn't hold a charge has no value for its levels. A defect that is positive at mid-gap acts as a donor, and one that is negative as an acceptor, while a neutral one may still be a deep trap. There two charges are given where a level lies within 0.1 eV, and a neutral defect's spread carrier counts as given up. The screening length is 2π times the in-plane polarisability. One-electron levels are Kohn–Sham eigenvalues above that method's valence band, aligned by the far atoms with no charge correction. They're among the ten bands on either side of the last filled one, less those that spread over the cell. Without spin or spin–orbit coupling each holds two electrons. HSE06's solid reservoirs have r²SCAN+rVV10's cells, which are scaled to its own minimum unless they hold layers, chains or molecules. In a limit that is rich in one of the host's elements, the monolayer sets the other's, and no further compound is considered. A method in which the monolayer is unstable against its elements has no such limits. Heights count from the bent sheet, and nearest atoms are in Å from the defect's middle, with z along the normal. Moments are Hirshfeld's. A small v is a vacancy.", "notes": ["HSE06 suits metals poorly, so its formation energies that rest on metallic Pd are less sure, though the levels don't rest on that. In HSE06, r²SCAN+rVV10 and rev-vdW-DF2 that metal has a cohesion of about 3.0, 4.4 and 4.0 eV an atom.", "Sb_ad(-1) bends or strains the whole cell, so its energy depends on the cell's size.", "Sb_ad(-1) ended with another shape in rev-vdW-DF2 than it started with.", "In r²SCAN+rVV10 the level to the charge +2 lies well inside the valence band, and isn't listed.", "In r²SCAN+rVV10 the level to the charge -2 lies well inside the conduction band, and isn't listed."], "host_values": {"lattice_constants_Å": {"HSE06": [5.427, 5.524], "r²SCAN+rVV10": [5.407, 5.526], "rev-vdW-DF2": [5.435, 5.551]}, "bonds_in_HSE06_Å": {"S–S": [2.08], "Pd–S": [2.31, 2.32]}, "band_gap_eV": {"HSE06": 2.19, "screened hybrid": 2.76, "r²SCAN+rVV10": 1.44, "rev-vdW-DF2": 1.3, "r²SCAN+rVV10 with spin–orbit coupling": 1.41, "G₀W₀ from r²SCAN, on HSE06's structure": 2.49}, "valence_band_from_the_vacuum_eV": {"HSE06": -6.2, "screened hybrid": -6.53, "r²SCAN+rVV10": -5.75, "rev-vdW-DF2": -5.78, "r²SCAN+rVV10 with spin–orbit coupling": -5.75}, "static_screening_length_in_r²SCAN+rVV10_Å": 24.8, "formation_energy_eV_per_formula_unit": {"HSE06": -1.29, "r²SCAN+rVV10": -0.65, "rev-vdW-DF2": -0.58}}, "formation_energy_when_neutral_eV": {"caution": "Some of these results are doubtful; see the notes after them.", "from solid Sb (R-3m)": {"HSE06": 1.24, "r²SCAN+rVV10": 1.06, "rev-vdW-DF2": 1.01}, "notes_on_the_results": {"caution": ["In HSE06 the neutral adatom has moved one of the sheet's atoms 1.2 Å off its site, so this isn't a plain adatom's value."]}}, "energy_released_as_the_free_neutral_atom_joins_the_sheet_eV": {"HSE06": 1.26, "r²SCAN+rVV10": 1.73, "rev-vdW-DF2": 1.91}, "charge_with_the_Fermi_level_at_mid_gap": {"HSE06": "0", "screened hybrid": "0", "r²SCAN+rVV10": "0", "rev-vdW-DF2": "0"}, "charges_stable_within_the_gap": {"HSE06": [1, 0], "screened hybrid": [1, 0, -1]}, "charge_transition_levels": [{"transition": "(+1/0)", "caution": "Some of these results are doubtful; see the notes after them.", "from_the_vacuum_eV": {"HSE06": -5.74, "screened hybrid": -5.73, "r²SCAN+rVV10": -5.61, "rev-vdW-DF2": -5.67, "r²SCAN+rVV10 with spin–orbit coupling": -5.62}, "above_the_valence_band_eV": {"HSE06": 0.47, "screened hybrid": 0.79, "r²SCAN+rVV10": 0.14, "rev-vdW-DF2": 0.11, "r²SCAN+rVV10 with spin–orbit coupling": 0.13}, "below_the_conduction_band_eV": {"HSE06": 1.72, "screened hybrid": 1.96, "r²SCAN+rVV10": 1.3, "rev-vdW-DF2": 1.19, "r²SCAN+rVV10 with spin–orbit coupling": 1.28}, "notes_on_the_results": {"caution": ["In HSE06 the neutral adatom has moved one of the sheet's atoms 1.2 Å off its site, so this isn't a plain adatom's value."]}}, {"transition": "(0/-1)", "caution": "Some of these results are doubtful; see the notes after them.", "from_the_vacuum_eV": {"HSE06": -3.96, "screened hybrid": -4.02, "r²SCAN+rVV10": -4.06, "rev-vdW-DF2": -4.51, "r²SCAN+rVV10 with spin–orbit coupling": -4.07}, "above_the_valence_band_eV": {"HSE06": 2.24, "screened hybrid": 2.51, "r²SCAN+rVV10": 1.69, "rev-vdW-DF2": 1.27, "r²SCAN+rVV10 with spin–orbit coupling": 1.68}, "below_the_conduction_band_eV": {"HSE06": -0.06, "screened hybrid": 0.25, "r²SCAN+rVV10": -0.25, "rev-vdW-DF2": 0.03, "r²SCAN+rVV10 with spin–orbit coupling": -0.26}, "notes_on_the_results": {"caution": ["In HSE06 the neutral adatom has moved one of the sheet's atoms 1.2 Å off its site, so this isn't a plain adatom's value."]}}], "agreement_of_the_methods": "HSE06, r²SCAN+rVV10 and rev-vdW-DF2 agree on the sign of the formation energy from the elements, and span 0.23 eV, or 19% of the largest. HSE06, screened hybrid, r²SCAN+rVV10 and rev-vdW-DF2 agree on its charge at mid-gap. From the vacuum, the 4 functionals' (+1/0) levels span 0.13 eV, or 6% of HSE06's gap. From the vacuum, the 4 functionals' (0/-1) levels span 0.55 eV, or 25% of HSE06's gap.", "states": [{"charge": 1, "method": "HSE06", "net_spin_μB": 0, "structure": "One S lies 0.94 Å outwards and 0.56 Å sideways from a site of S, with 2 Pd at 2.38 Å and 1 Sb at 2.39 Å. From it, that site's other neighbours are 1 S at 3.43 Å. One Sb lies 0.93 Å beyond the sheet's outer plane of atoms, in line with a site of S on the sheet's far side along the normal, with 2 S at 2.39 and 2.42 Å and 2 Pd at 2.70 and 2.77 Å. The sheet bends by 0.4 Å across the cell.", "Bader_charges_e": ["S -0.60", "Sb +1.22"], "one_electron_levels_in_the_gap_eV": {"HSE06": ["1.17: empty, 39% on Sb, 31% on Pd, 30% on S", "1.81: empty, 56% on S, 42% on Pd", "2.01: empty, 55% on S, 45% on Pd"], "r²SCAN+rVV10 with spin–orbit coupling": ["0.63 (×2): empty", "1.11 (×2): empty", "1.27 (×2): empty"]}, "charge_correction_eV": 0.76, "nearest_atoms": ["S 0.86 -0.82 1.84", "Sb -0.86 0.82 1.65", "S -0.74 0.75 -0.76", "Pd -0.05 -2.69 0.67", "Pd 2.59 0.09 0.46", "Pd -2.90 0.14 0.01", "Pd -0.16 2.92 -0.01", "S 2.12 -3.38 1.09", "S -2.17 -2.05 -0.18", "S 3.07 -2.07 -0.23", "S 1.99 2.32 0.85", "S -3.48 2.35 0.44"], "next_states_found": [{"higher_by_eV": {"HSE06": 0.12}, "net_spin_μB": 0, "structure": "One S lies 1.11 Å outwards and 0.97 Å sideways from a site of S, with 2 Pd at 2.33 and 2.46 Å and 1 Sb at 2.36 Å. From it, that site's other neighbours are 1 S at 3.46 Å. One Sb lies 1.07 Å beyond the sheet's outer plane of atoms, bridging two atoms, with 3 S at 2.36, 2.43 and 2.90 Å and 2 Pd at 2.83 and 2.86 Å. The sheet bends by 0.7 Å across the cell."}]}, {"charge": 0, "method": "HSE06", "net_spin_μB": 1, "structure": "One S lies 0.98 Å outwards and 0.70 Å sideways from a site of S, with 2 Pd at 2.37 and 2.39 Å and 1 Sb at 2.40 Å. From it, that site's other neighbours are 1 S at 3.29 Å. One Sb lies 1.28 Å beyond the sheet's outer plane of atoms, in line with a site of S on the sheet's far side along the normal, with 2 S at 2.40 and 2.46 Å and 2 Pd at 2.93 and 3.09 Å. The sheet bends by 0.5 Å across the cell.", "largest_moments_μB": ["Sb 0.60", "Pd 0.08", "Pd 0.07"], "Bader_charges_e": ["S -0.60", "Sb +0.88"], "one_electron_levels_in_the_gap_eV": {"HSE06": ["0.66: up, filled, 48% on Sb, 27% on S, 25% on Pd", "1.91: down, empty, 34% on S, 34% on Sb, 32% on Pd"], "r²SCAN+rVV10 with spin–orbit coupling": ["0.58: filled", "1.23: empty"]}, "nearest_atoms": ["S 0.77 -0.68 2.03", "Sb -0.99 0.94 2.21", "S -0.93 0.98 -0.26", "Pd 2.41 0.31 0.63", "Pd -0.21 -2.47 0.78", "S 1.95 -3.19 1.15", "Pd -3.11 0.39 0.26", "S -2.34 -1.78 -0.04", "Pd -0.38 3.18 0.17", "S 2.89 -1.83 -0.12", "S 1.77 2.55 0.98", "S -3.68 2.59 0.65"]}, {"charge": -1, "method": "HSE06", "net_spin_μB": 0, "structure": "One S lies 1.00 Å outwards and 0.78 Å sideways from a site of S, with 2 Pd at 2.35 and 2.39 Å and 1 Sb at 2.38 Å. From it, that site's other neighbours are 1 S at 3.19 Å. One Sb lies 1.52 Å beyond the sheet's outer plane of atoms, in line with a site of S on the sheet's far side along the normal, with 2 S at 2.38 and 2.47 Å and 2 Pd at 3.21 Å. The sheet bends by 0.6 Å across the cell.", "Bader_charges_e": ["S -0.59", "Sb +0.59"], "one_electron_levels_in_the_gap_eV": {"HSE06": ["0.09: filled, 70% on S, 30% on Pd", "0.16: filled, 69% on S, 31% on Pd", "1.53: filled, 47% on Sb, 29% on S, 24% on Pd"], "r²SCAN+rVV10 with spin–orbit coupling": ["0.02 (×2): filled", "0.14 (×2): filled", "1.15 (×2): filled"]}, "charge_correction_eV": 0.73, "nearest_atoms": ["S 0.75 -0.72 2.15", "Sb -0.89 0.95 2.60", "S -1.04 1.00 0.14", "Pd 2.33 0.28 0.73", "Pd -0.27 -2.47 0.87", "S 1.90 -3.20 1.18", "S -2.41 -1.73 0.08", "S 2.81 -1.82 -0.09", "S 1.66 2.55 1.09", "Pd -3.23 0.43 0.46", "Pd -0.49 3.20 0.33"], "next_states_found": [{"higher_by_eV": {"HSE06": 0.28}, "net_spin_μB": 2, "structure": "One S lies 0.92 Å outwards and 0.62 Å sideways from a site of S, with 2 Pd at 2.38 Å and 1 Sb at 2.41 Å. From it, that site's other neighbours are 1 S at 3.34 Å. One Sb lies 1.13 Å beyond the sheet's outer plane of atoms, in line with a site of S on the sheet's far side along the normal, with 2 S at 2.41 and 2.47 Å and 2 Pd at 2.72 and 3.01 Å. The sheet bends by 0.6 Å across the cell."}]}], "lowest_neutral_shapes_of_the_search": [{"method": "r²SCAN+rVV10, roughly, in the small cell", "above_the_lowest_eV": 0.0, "net_spin_μB": 1, "structure": "One S lies 0.96 Å outwards and 0.65 Å sideways from a site of S, with 2 Pd at 2.38 and 2.40 Å and 1 Sb at 2.41 Å. From it, that site's other neighbours are 1 S at 3.32 Å. One Sb lies 1.19 Å beyond the sheet's outer plane of atoms, in line with a site of S on the sheet's far side along the normal, with 2 S at 2.41 and 2.50 Å and 2 Pd at 2.82 and 2.98 Å. The sheet bends by 0.3 Å across the cell."}, {"method": "r²SCAN+rVV10, roughly, in the small cell", "above_the_lowest_eV": 0.38, "net_spin_μB": 1, "structure": "One S lies 0.94 Å outwards and 0.47 Å sideways from a site of S, with 2 Pd at 2.37 Å and 1 Sb at 2.49 Å. From it, that site's other neighbours are 1 S at 3.55 Å. One Sb lies 0.72 Å beyond the sheet's outer plane of atoms, in a hollow, with 3 S at 2.46, 2.49 and 2.75 Å and 2 Pd at 2.67 and 3.07 Å. Of the host's atoms, these have drawn apart: Pd–S from 2.33 to 3.53 Å. The sheet bends by 0.7 Å across the cell."}, {"method": "r²SCAN+rVV10, roughly, in the small cell", "above_the_lowest_eV": 1.07, "net_spin_μB": 1, "structure": "One S lies 0.86 Å outwards and 0.83 Å sideways from a site of S, with 1 S at 2.13 Å, 1 Pd at 2.36 Å and 1 Sb at 2.44 Å. From it, that site's other neighbours are 1 Pd at 3.60 Å. One Sb lies 1.80 Å beyond the sheet's outer plane of atoms, bridging two atoms, with 1 S at 2.44 Å and 1 Pd at 2.51 Å. The sheet bends by 0.6 Å across the cell."}, {"method": "r²SCAN+rVV10, roughly, in the small cell", "above_the_lowest_eV": 1.13, "net_spin_μB": 1, "structure": "One Sb lies 1.91 Å beyond the sheet's outer plane of atoms, bridging two atoms, with 1 S at 2.44 Å and 1 Pd at 2.63 Å. Of the host's atoms, these have drawn apart: S–S from 2.10 to 2.80 Å. The sheet bends by 0.3 Å across the cell."}], "run_times": ["r²SCAN+rVV10 single point in our DFT code (48 atoms): 17 s on 4 vCPUs (AMD EPYC).", "r²SCAN+rVV10 rough relaxations of the search, up to eight in turn, in our DFT code, 21 runs (49 atoms): 84 to 2,122 s each on 4 vCPUs (AMD EPYC 9755).", "relaxations with a learned potential, and not DFT (49 atoms): 5 s on one shared H100.", "r²SCAN+rVV10 single point in our DFT code, 5 runs (72 to 73 atoms): 18 to 70 s each on 16 vCPUs (AMD EPYC, AMD EPYC 9755, Intel Xeon 6975P-C).", "r²SCAN+rVV10 relaxation in our DFT code, 15 runs (73 atoms): 73 to 204 s each on 16 vCPUs (AMD EPYC 9755, Intel Xeon 6975P-C).", "HSE06 single point in our DFT code (72 atoms): 10 s on one H200.", "HSE06 relaxation in our DFT code, 9 runs (73 atoms): 11 to 23 s each on one H100.", "HSE06 search for a lower electronic state in our DFT code, 3 runs (73 atoms): 21 to 35 s each on one H100.", "r²SCAN+rVV10 search for a lower electronic state in our DFT code, 3 runs (73 atoms): 152 to 311 s each on 16 vCPUs (AMD EPYC 9755, Intel Xeon 6975P-C).", "screened hybrid single point in our DFT code (72 atoms): 20 s on one H100.", "screened hybrid single point with a search for a lower electronic state in our DFT code, 3 runs (73 atoms): 29 to 60 s each on one H100.", "rev-vdW-DF2 single point in our DFT code (72 atoms): 16 s on 16 vCPUs (AMD EPYC).", "rev-vdW-DF2 relaxation with a search for a lower electronic state in our DFT code, 3 runs (73 atoms): 51 to 177 s each on 16 vCPUs (AMD EPYC 9755, Intel Xeon 6975P-C).", "r²SCAN+rVV10 spin–orbit single point in our DFT code (72 atoms): 13 s on one H100.", "r²SCAN+rVV10 spin–orbit single point with a search for a lower electronic state in our DFT code, 3 runs (73 atoms): 13 to 19 s each on one H100."]}